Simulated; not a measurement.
{"formula": "Sr3Hf2VO9", "space_group": "C2/m", "property": "phonon spectrum", "method": {"name": "harmonic phonons by finite displacements in r²SCAN+U", "program": "Our DFT code for the forces and phonopy 4.13 for the interpolation, with our own scripts for the force constants and sums", "known_error": "In our tests of r²SCAN, 11 of 136 crystals with a measured structure had an imaginary mode, and in 7 crystals whose lowest mode was at 20i to 73i cm⁻¹, VASP's lay within 9 cm⁻¹ of it."}, "notes": ["The force constants are from frozen waves at 8 distinct wavevectors, on a superlattice that is at least 11 Å across.", "Its magnetic state has less symmetry than its space group, as has any distortion that comes with it, which can split modes, and where it makes two kinds of one named point, the softer is listed.", "The LO–TO splitting is from Born charges and ε∞ found by perturbation theory in our DFT code with PBEsol+U, on the crystal as relaxed in PBEsol+U, with a U of 2.4 eV on V, so the longitudinal modes and the highest frequency are less sure than the rest.", "The optical frequencies at Γ are without the shift of the longitudinal modes.", "The zone's boundary is listed only where a wave doubles the cell.", "The dispersion's lines are in the reciprocal axes of the conventional cell, and run from Γ up to the wave that doubles the primitive cell. A point with * is interpolated, which is least sure for the lowest branches, and can make a real mode imaginary. At ζ = 0 the longitudinal modes have their shift for that direction. The moments make some equivalent directions unlike. Each line is only one of those, and its indices don't say which.", "A negative frequency is an imaginary one.", "Wavevectors q are in the reciprocal axes of the conventional cell.", "The values leave out spin–orbit coupling.", "The remaining notes are on the crystal's structure and ground state.", "r²SCAN+U can choose the wrong magnetic order, or give one to a crystal that really has none.", "A U can give moments to a compound with one d electron that really has none, as it does the metal SrVO₃, and VO₂, whose ions really pair.", "With a U, an order of the d orbitals can distort a crystal far more than it really does."], "caution": "Some of these results are doubtful; see the notes after them.", "structure": {"cell": {"a": 9.811, "b": 5.729, "c": 6.98, "beta": 91.06}, "sites": [["Sr", "2a", 0, 0, 0], ["Sr", "4i", 0.3338, 0, 0.3355], ["Hf", "4i", 0.3313, 0, 0.8251], ["V", "2c", 0, 0, 0.5], ["O", "2b", 0, 0.5, 0], ["O", "4e", 0.25, 0.25, 0], ["O", "4i", 0.143, 0, 0.6767], ["O", "8j", 0.0948, 0.2451, 0.3509]], "relaxed_in": "r²SCAN+U (U = 1 eV on V)", "starting_structure": "a calculated one from the Alexandria database"}, "values": {"has_imaginary_modes": true, "most_imaginary_frequency_cm-1": -128, "most_imaginary_at": "q = (0, 0, 1/2)", "highest_frequency_cm-1": 867, "optical_frequencies_at_gamma_cm-1": [-72, 25, 45, 65, 75, 93, 93, 97, 97, 104, 109, 111, 112, 121, 124, 172, 190, 210, 212, 221, 228, 228, 234, 238, 306, 329, 332, 375, 376, 378, 393, 418, 441, 557, 557, 564, 567, 577, 636, 636, 816, 860], "highest_longitudinal_frequency_at_gamma_cm-1": 862, "frequencies_at_zone_boundary_cm-1": {"q = (0, 0, 1/2)": [-128, -119, -106, 64, 66, 72, 76, 87, 106, 110, 113, 116, 116, 133, 137, 141, 146, 151, 169, 192, 203, 221, 224, 242, 279, 281, 284, 287, 296, 345, 371, 395, 402, 402, 412, 458, 554, 566, 566, 569, 633, 635, 783, 789, 866], "q = (1/2, 1/2, 0)": [-98, 63, 78, 84, 84, 85, 95, 96, 100, 104, 117, 127, 141, 141, 158, 161, 168, 191, 195, 196, 206, 225, 232, 240, 281, 284, 290, 309, 313, 328, 329, 394, 411, 415, 426, 458, 532, 556, 561, 589, 592, 638, 781, 811, 838], "q = (1, 0, 0)": [-97, 67, 74, 78, 89, 89, 91, 92, 98, 111, 112, 114, 140, 141, 152, 158, 169, 178, 191, 205, 213, 230, 241, 283, 287, 290, 301, 301, 314, 334, 340, 378, 397, 422, 427, 459, 543, 558, 566, 567, 598, 641, 795, 822, 825], "q = (1, 0, 1/2)": [14, 72, 72, 81, 83, 84, 90, 90, 104, 108, 115, 121, 129, 134, 157, 162, 165, 173, 184, 235, 240, 241, 241, 257, 261, 274, 283, 294, 308, 351, 355, 356, 374, 416, 449, 464, 541, 548, 571, 584, 585, 640, 789, 804, 836], "q = (1/2, 1/2, 1/2)": [43, 59, 79, 81, 84, 86, 88, 96, 96, 104, 112, 127, 147, 147, 149, 159, 167, 173, 188, 201, 208, 230, 233, 242, 252, 275, 279, 303, 305, 341, 354, 364, 395, 415, 447, 458, 549, 552, 558, 575, 579, 639, 774, 811, 842]}, "dispersion_cm-1": {"(ζ, 0, 0)": {"ζ = 0": [-72, 0, 0, 0, 25, 61, 75, 86, 93, 93, 97, 103, 104, 109, 111, 115, 121, 132, 190, 193, 212, 221, 228, 228, 234, 236, 289, 321, 332, 375, 376, 377, 378, 418, 427, 443, 557, 557, 567, 577, 623, 636, 755, 816, 860], "ζ = 1/2*": [-84, 49, 56, 75, 79, 87, 89, 96, 97, 103, 106, 115, 122, 128, 131, 134, 157, 160, 191, 199, 209, 210, 221, 244, 254, 259, 293, 314, 324, 360, 366, 380, 387, 418, 435, 448, 551, 559, 568, 569, 607, 640, 775, 816, 846], "ζ = 1": [-97, 67, 74, 78, 89, 89, 91, 92, 98, 111, 112, 114, 140, 141, 152, 158, 169, 178, 191, 205, 213, 230, 241, 283, 287, 290, 301, 301, 314, 334, 340, 378, 397, 422, 427, 459, 543, 558, 566, 567, 598, 641, 795, 822, 825]}, "(0, ζ, 0)": {"ζ = 0": [-67, 0, 0, 0, 45, 55, 65, 75, 93, 97, 97, 97, 104, 111, 112, 121, 124, 135, 172, 210, 211, 215, 221, 228, 228, 238, 294, 306, 329, 369, 375, 378, 393, 418, 428, 441, 557, 564, 567, 577, 625, 636, 728, 816, 860], "ζ = 1/2*": [-35, 59, 62, 67, 82, 87, 92, 97, 100, 101, 113, 115, 137, 137, 144, 168, 180, 194, 198, 204, 211, 228, 236, 266, 269, 275, 281, 292, 303, 330, 358, 368, 410, 419, 438, 453, 546, 547, 558, 587, 592, 639, 772, 816, 840], "ζ = 1": [-97, 67, 74, 78, 89, 89, 91, 92, 98, 111, 112, 114, 140, 141, 152, 158, 169, 178, 191, 205, 213, 230, 241, 283, 287, 290, 301, 301, 314, 334, 340, 378, 397, 422, 427, 459, 543, 558, 566, 567, 598, 641, 795, 822, 825]}, "(0, 0, ζ)": {"ζ = 0": [-72, 0, 0, 0, 25, 48, 75, 76, 93, 93, 97, 98, 104, 109, 111, 121, 121, 137, 190, 194, 212, 221, 228, 228, 233, 234, 287, 322, 332, 375, 376, 378, 393, 399, 418, 451, 557, 557, 564, 577, 635, 636, 747, 816, 862], "ζ = 1/4*": [-109, -90, -75, 44, 44, 75, 78, 85, 86, 100, 106, 106, 113, 122, 124, 132, 136, 140, 195, 200, 206, 222, 223, 229, 240, 248, 291, 313, 325, 352, 373, 395, 396, 401, 414, 455, 555, 560, 567, 574, 634, 635, 759, 808, 864], "ζ = 1/2": [-128, -119, -106, 64, 66, 72, 76, 87, 106, 110, 113, 116, 116, 133, 137, 141, 146, 151, 169, 192, 203, 221, 224, 242, 279, 281, 284, 287, 296, 345, 371, 395, 402, 402, 412, 458, 554, 566, 566, 569, 633, 635, 783, 789, 866]}}, "density_of_states": {"bin_width_cm-1": 50, "percent_of_modes": [1, 16, 15, 9, 9, 9, 6, 6, 5, 2, 2, 9, 3, 0, 0, 2, 3, 1], "percent_imaginary": 2.3}, "mean_frequency_cm-1": null, "zero_point_energy_meV_per_atom": null, "vibrational_entropy_J_per_K_mol_atoms": null, "isochoric_heat_capacity_J_per_K_mol_atoms": null}, "ground_state": {"method": "r²SCAN+U", "program": "our DFT code", "energy_above_hull_meV_per_atom": 34, "magnetic_order": "antiferromagnetic"}, "notes_on_the_results": {"notes": ["There are imaginary modes at 5 of the 8 wavevectors that were calculated. The lowest calculated mode is 128i cm⁻¹ at q = (0, 0, 1/2). It has 99% of its kinetic energy on O. O moves furthest. So the crystal would distort at 0 K, unless zero-point motion prevents it. Heat can make such a structure stable, which harmonic phonons can't show.", "The sums over the modes don't count as values, since they need every mode to be real. With every imaginary mode, which is 2.3% of all, taken as a real one of the same size, the sums over the zone give a mean frequency of 297 cm⁻¹, a zero-point energy of 55.2 meV per atom, and at 298 K an entropy of 25.6 and a heat capacity of 20.3 J/(K·mol of atoms). The lowest gap in the spectrum runs from 464 to 532 cm⁻¹.", "The forces are those of its calculated antiferromagnetic order at 0 K.", "Its d or f orbitals are ordered, and how its modes split depends on which of their states the search found.", "The remaining notes are on the crystal's structure and ground state.", "The crystal's relaxation began in space group P-3m1 with 15 atoms in the primitive cell, and didn't keep that symmetry."]}, "run_times": {"this_property": ["Our DFT code, r²SCAN+U single point, 233 runs (spin-polarised): from 54 s (30 atoms, 72 k-points) to 3.8 min (60 atoms, 36 k-points) on 16 vCPUs (AMD EPYC), summing to 8.7 h.", "Our DFT code, PBEsol+U single point, 3 runs (30 atoms, spin-polarised): from 12 s (24 k-points) to 30 s (112 k-points) on 16 vCPUs (AMD EPYC), summing to 58 s.", "Our DFT code, PBEsol+U search for the lowest filling of the orbitals (30 atoms, 8 k-points, spin-polarised, light settings): 2.3 min on 4 vCPUs (AMD EPYC).", "Our DFT code, PBEsol+U relaxation (30 atoms, 24 k-points, spin-polarised, 7 steps): 23 s on 16 vCPUs (AMD EPYC).", "Our DFT code, PBEsol+U single point with band energies, 2 runs (30 atoms, 112 k-points, spin-polarised): 41 s (bands at 14 k-points) and 72 s (bands at 112 k-points) on 16 vCPUs (AMD EPYC).", "Our DFT code, PBEsol+U DFPT permittivity and Born charges with their ground state (30 atoms, 72 k-points, further k-points of its own for the field's response, spin-polarised): 4.1 min on 16 vCPUs (AMD EPYC).", "phonopy, phonon spectrum and thermal properties from given force constants (15 atoms): 9 s on 4 vCPUs (AMD EPYC).", "phonopy, phonon density of states from given force constants (15 atoms): 4 s on 4 vCPUs (AMD EPYC).", "phonopy, phonon dispersion from given force constants (15 atoms): 2 s on 4 vCPUs (AMD EPYC).", "Together these used 141 vCPU-hours."]}}